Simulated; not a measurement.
{"formula": "HfRh3Zn2", "space_group": "P-3m1", "property": "electron–phonon coupling and superconductivity", "method": {"name": "Harmonic phonons and their coupling to the electrons by linear response in r²SCAN, without spin–orbit coupling, and then the isotropic Eliashberg equations, with an assumed μ* of 0.13, the conventional value (arXiv:cond-mat/9604124), which we take at the phonons' root mean square energy", "program": "dft", "known_error": "In our tests on 39 superconductors it gave 0.3 to 5.5 times the measured transition temperature, and typically 1.3 times, on 20 its λ was typically 1.5 times the value inferred from experiment, and a few metals that hardly superconduct, or don't, got transitions of up to 12 K."}, "notes": ["The mesh of phonons stands for a supercell 13 Å wide. The electrons' smearing of 0.4 eV, with which the phonons were calculated, can hide a weak charge-density wave. For the sums over the Fermi surface, the phonons and their coupling were interpolated onto a much denser mesh.", "With an eighth of the points on the mesh for the Fermi surface, λ comes out within 1%. The full mesh's density of states is within 3% of the converged one. The phonons' own mesh wasn't refined. At q = (0.5, 0, 0) and q = (0.5, 0, 0.5) in the reciprocal axes of the cell that is given, where a distortion would double the primitive cell, the phonons are merely interpolated, so an instability there could be missed.", "A transition temperature of zero means that none was found down to 0.1 K."], "values": {"electron_phonon_coupling_lambda": 0.14, "lambda_by_the_element_that_moves": {"Hf": 0.03, "Rh": 0.07, "Zn": 0.04}, "three_lowest_branches_share_of_lambda_percent": 30, "most_strongly_coupled_share_of_the_zone_that_gives_half_of_lambda_percent": 43, "superconducting_temperature_K": 0.0, "superconducting_temperature_at_other_mu_star_K": {"0.10": 0, "0.16": 0}, "superconducting_temperature_anisotropic_K": 0.0, "sommerfeld_coefficient_with_phonon_enhancement_mJ_per_K2_per_mol_of_formula_units": 4.9, "states_of_both_spins_at_fermi_level_per_eV_per_atom": 0.3, "plasma_energy_eV": 4.1, "root_mean_square_fermi_speed_1e6_m_per_s": 0.55, "coupling_weighted_logarithmic_mean_phonon_energy_meV": 15, "coupling_weighted_root_mean_square_phonon_energy_meV": 18, "lambda_times_mean_square_phonon_energy_meV2": 44, "phonon_energy_below_which_half_of_lambda_lies_meV": 16, "highest_phonon_energy_meV": 28}, "structure": {"cell": {"a": 4.357, "c": 5.284}, "sites": [["Hf", "1a", 0, 0, 0], ["Rh", "1b", 0, 0, 0.5], ["Rh", "2d", "1/3", "2/3", 0.1804], ["Zn", "2d", "1/3", "2/3", 0.6691]], "relaxed_in": "r²SCAN", "starting_structure": "a calculated one from the Alexandria database"}, "ground_state": {"method": "r²SCAN", "program": "dft", "energy_above_hull_meV_per_atom": 4, "magnetic_order": "none"}, "run_times": {"this_property": ["r²SCAN single point, 2 runs (6 atoms): 5 s (135 k-points) and 13 s (1,152 k-points) on 4 vCPUs (Intel Xeon).", "r²SCAN relaxation (6 atoms, 525 k-points, 4 steps): 20 s on 4 vCPUs (Intel Xeon).", "r²SCAN DFPT electron–phonon coupling with its ground state, Boltzmann resistivity and Eliashberg equations (6 atoms, 486 k-points, 18-point q-mesh, 9,216-point fine k- and q-mesh): 27 min on 60 vCPUs (Intel Xeon).", "Together these used 27 vCPU-hours."]}}